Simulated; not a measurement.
{"formula": "Ba4Au3Ge20", "space_group": "Pm-3n", "property": "relaxed structure and ground state", "method": {"name": "PBE", "program": "dft", "in_general": "The crystal is relaxed with density functional theory in a plane-wave PAW code, using PBE, a GGA functional, with spin. DFT starts from a learned potential's guess (PET-MAD or PET-OMat) where that lies near the starting structure, and from the starting structure too where the guess goes far. A few collinear magnetic orders are tried wherever a moment survives, and the relaxation keeps the starting symmetry unless such an order lowers it. All this is at 0 K, for perfectly ordered crystals, without zero-point energy, spin–orbit coupling, a Hubbard U or long-range dispersion forces."}, "values": {"volume_Å3_per_atom": 24.43, "density_g_per_cm3": 6.53, "formation_energy_eV_per_atom": -0.333, "band_gap_eV": 0.0, "magnetic_order": "none"}, "structure": {"cell": {"a": 10.967}, "sites": [["Ba", "2a", 0, 0, 0], ["Ba", "6c", 0.25, 0, 0.5], ["Au", "6d", 0.25, 0.5, 0], ["Ge", "16i", 0.1831, 0.1831, 0.1831], ["Ge", "24k", 0, 0.1167, 0.3091]], "relaxed_in": "PBE", "starting_structure": "a calculated one from the Materials Project", "before_relaxation": {"space_group": "Pm-3n", "cell": {"a": 11.004}, "sites": [["Ba", "2a", 0, 0, 0], ["Ba", "6c", 0.25, 0, 0.5], ["Au", "6d", 0.25, 0.5, 0], ["Ge", "16i", 0.1831, 0.1831, 0.1831], ["Ge", "24k", 0, 0.1167, 0.3086]]}}, "notes_on_the_results": {"notes": ["Relaxed Ba₄Au₃Ge₂₀: space group Pm-3n, 54 atoms in the primitive cell, 24.43 Å³ per atom, 6.53 g/cm³", "Neighbours: Ba1 has 20 Ge (8 at 3.48 and 12 at 3.62 Å). Ba2 has 16 Ge (8 at 3.68 and 8 at 4.08 Å) and 4 Au at 3.88 Å [4 more Ge at 4.25 Å]. Au has 4 Ge at 2.55 Å and 4 Ba at 3.88 Å. Ge1 has 4 Ge at 2.54 Å, 4 Ba (1 at 3.48 and 3 at 4.08 Å) and 3 Au at 4.08 Å [9 more Ge at 4.02 to 4.11 Å]. Ge2 has 3 Ge (2 at 2.54 and 1 at 2.56 Å), 1 Au at 2.55 Å and 3 Ba (1 at 3.62 and 2 at 3.68 Å) [1 more Ba at 4.25 Å].", "Formation energy: −0.333 eV per atom, from bcc Ba (space group Im-3m), fcc Au (space group Fm-3m) and Ge (space group Fd-3m).", "Magnetism: no moments survive from a start with parallel spins.", "Band gap (PBE): none, so it is a metal. Its Fermi level lies about 0.2 eV below a gap of about 0.3 eV, with 2 holes between them for every 54 atoms. The density of states at the Fermi level, averaged over about 0.1 eV, is 0.28 per eV per atom."]}, "run_times": {"this_calculation": ["The learned potential PET-MAD, first guess at the structure, which DFT may not use (54 atoms): 13 s on 4 vCPUs (AMD EPYC).", "PBE single point, 3 runs (54 atoms): from 22 s (3×3×3 k-mesh, spin-polarised) to 35 s (32 k-points, spin-polarised, light settings) on 16 vCPUs, summing to 86 s.", "PBE single point (54 atoms, 32 k-points, light settings): 30 s on 4 vCPUs (AMD EPYC).", "PBE relaxation (54 atoms, 32 k-points, 5 steps): 40 s on 16 vCPUs (Intel Xeon).", "PBE single point with band energies, 2 runs (54 atoms, 54 k-points, bands at 19 k-points): 44 to 50 s each on 16 vCPUs (Intel Xeon).", "Together these used 62 vCPU-minutes."]}}